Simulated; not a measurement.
{"formula": "Mo4Fe3", "space_group": "P6/mmm", "property": "Bader charges", "method": {"name": "r²SCAN, with Bader's analysis of the density", "program": "our DFT code", "known_error": "In our tests on over 100 crystals, our DFT code's and VASP's mean charges of an element differed by 0.01 e in the median, and by about 0.3 e at most, in perchlorates, where our DFT code's match a calculation with all the electrons."}, "notes": ["Sites are numbered by element in the order of the structure's list, and are given only where an element's atoms differ by 0.05 e or more.", "A Bader charge is not an oxidation state: in a salt it's usually smaller, and in an alloy it also counts how the atoms share the space.", "Our own script averages the atoms' charges, and gives any maximum of the density on a bond between two like atoms of a non-metal or metalloid to those atoms.", "Electrons between the atoms, as in an electride, count as an atom's unless the density has a maximum there.", "The remaining notes are on the crystal's structure and ground state.", "r²SCAN puts the magnetic metals Cr, Fe and Co too low in energy beside many of their compounds, so one that has been made can seem unstable, most of all where that element is among its competing phases.", "r²SCAN can give a metal moments that are too large, or that the real one lacks, and can choose the wrong order."], "values": {"mean_charges_e": {"Mo": 0.18, "Fe": -0.25}, "charges_of_unlike_sites_e": {"Mo1": 0.21, "Mo2": 0.16}, "mean_basin_volumes_Å3": {"Mo": 15.2, "Fe": 11.8}}, "structure": {"cell": {"a": 4.788, "c": 4.855}, "sites": [["Mo", "2c", "1/3", "2/3", 0], ["Mo", "2e", 0, 0, 0.2415], ["Fe", "3g", 0.5, 0, 0.5]], "relaxed_in": "r²SCAN", "starting_structure": "a calculated one from the Alexandria database"}, "ground_state": {"method": "r²SCAN", "program": "our DFT code", "energy_above_hull_meV_per_atom": 137, "magnetic_order": "antiferromagnetic"}, "run_times": {"this_property": ["Our DFT code, r²SCAN single point with Bader charges (14 atoms, 605 k-points, spin-polarised): 22 s on 16 vCPUs (AMD EPYC)."]}}